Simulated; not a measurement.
{"formula": "Cr3IrN", "space_group": "Pm-3m", "property": "surface energy and work function", "of": {"face": "(1 0 0)", "terminations": ["CrIr, with Cr2N at 1.94 Å beneath it as cut", "Cr2N, with CrIr at 1.94 Å beneath it as cut"]}, "method": {"name": "r²SCAN on a slab", "program": "dft", "known_error": "In our r²SCAN tests on four faces of Fe and Ni, work functions were 0.25 to 1.0 eV too low, and Fe's mean surface energy matched measurement; other magnets' are untested."}, "notes": ["The slab was started in the crystal's magnetic order, and no other was tried at the face.", "The surface stress is rough: in our test on one face of a metal, it went from 0.8 to 1.9 N/m with the mesh and the thickness.", "The moments are sizes, for each element's outermost atoms, however deep those lie. Each is within a sphere whose radius is about 0.4 of its atom's shortest bond, so a change in that bond at the face changes the value by that alone.", "The cut breaks 26.5 Cr–Cr (2.74 to 2.75 Å), 26.5 Cr–Ir (2.74 to 2.75 Å) and 6.6 Cr–N (1.94 Å) bonds per nm², for the two new faces together.", "The slab's two sides differ, so its energy and stress are their means, and any pair of numbers is in the order of the terminations.", "The slab is bare and stoichiometric. A learned potential (PET-OMat) chose its cut and starting positions, from which r²SCAN relaxed it, with its middle held. A reconstruction may have been missed, and no other thickness was tried.", "The values leave out spin–orbit coupling.", "The remaining notes are on the crystal's structure and ground state.", "r²SCAN can give a metal moments that are too large, or that the real one lacks, and can choose the wrong order.", "r²SCAN puts the magnetic metals Cr, Fe and Co too low in energy beside many of their compounds, so this crystal's energy above the hull may be too high."], "caution": "The crystal's structure or ground state is in some doubt; see the notes after the results.", "structure": {"cell": {"a": 3.881}, "sites": [["Cr", "3c", 0, 0.5, 0.5], ["Ir", "1a", 0, 0, 0], ["N", "1b", 0.5, 0.5, 0.5]], "relaxed_in": "r²SCAN", "starting_structure": "a calculated one from the Materials Project", "slab": {"atoms": 15, "thickness_A": 11.6, "surface_cell": {"a": 3.88, "b": 3.89, "gamma": 90.0}}}, "values": {"mean_surface_energy_J_per_m2": 2.02, "work_function_eV": [4.22, 4.18], "mean_tensile_surface_stress_averaged_over_directions_N_per_m": 1.4, "outer_atoms_move_out_from_slab_middle_A": [{"Cr": 0.09, "Ir": -0.12}, {"Cr": -0.1, "N": 0.17}], "moment_within_spheres_of_topmost_atoms_μB": [{"Cr": 2.7}, {"Cr": 2.31}], "their_moment_within_spheres_in_the_crystal_μB": [{"Cr": 1.8}, {"Cr": {"least": 1.8, "greatest": 2.14}}]}, "ground_state": {"method": "r²SCAN", "program": "dft", "energy_above_hull_meV_per_atom": 94, "magnetic_order": "ferrimagnetic"}, "notes_on_the_results": {"notes": ["The remaining notes are on the crystal's structure and ground state.", "A non-collinear magnetic order, of which none was calculated, is likely to be lower.", "In its magnetic order, a distortion strains the crystal by up to 0.2%, which is averaged out in the structure that is given."]}, "run_times": {"this_property": ["The learned potential PET-OMat, first guess at the structure, which DFT may not use (5 atoms): 10 s on 4 vCPUs (AMD EPYC).", "The learned potential PET-OMat, screening and relaxations of candidate slabs, 3 runs (at most 96 atoms): from 48 s (1 face) to 3.6 min (7 faces) on 16 vCPUs (AMD EPYC), summing to 5.2 min.", "r²SCAN relaxation in a fixed cell (15 atoms, 100 k-points, spin-polarised, cell with vacuum, 5 steps): 5 s on one H100 GPU.", "r²SCAN single point, 3 runs (spin-polarised): from 40 s (5 atoms, 3,332 k-points) to 4.5 min (15 atoms, 196 k-points, cell with vacuum) on 4 vCPUs, summing to 6.1 min.", "r²SCAN single point (10 atoms, 1,740 k-points, spin-polarised): 5 s on one H100 GPU.", "r²SCAN relaxation in a fixed cell, 4 runs (spin-polarised, cell with vacuum): from 50 s (20 atoms, 70 k-points, 6 steps) to 3.2 min (50 atoms, 28 k-points, 8 steps) on 16 vCPUs (AMD EPYC), summing to 7.3 min.", "r²SCAN single point, 4 runs (spin-polarised, cell with vacuum): from 52 s (25 atoms, 100 k-points) to 3.2 min (50 atoms, 60 k-points) on 16 vCPUs (AMD EPYC), summing to 6.8 min.", "r²SCAN single point, 2 runs (5 atoms, spin-polarised): 59 s (3,360 k-points) and 90 s (2,900 k-points) on 4 vCPUs (AMD EPYC).", "Together these used 5.7 vCPU-hours and 10 s of an H100.", "These runs were for 5 cuts of its faces together."]}}